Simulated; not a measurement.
{"formula": "BaAgIrF6", "space_group": "P312", "property": "piezoelectric response", "method": {"name": "r²SCAN, from the Berry phases and stresses of strained cells, the Born charges and the vibrations at Γ, at 0 K", "program": "dft", "known_error": "In our tests of r²SCAN on three crystals like wurtzite, d₃₃ was 2 to 20% from the measured one, and a soft crystal's coefficients, or those whose electrons' and atoms' parts largely cancel, can be much further off."}, "notes": ["The values leave out spin–orbit coupling.", "The remaining notes are on the crystal's structure and ground state.", "r²SCAN puts Cu's and Ag's filled d levels too high, so such a compound's gap is typically 1 to 2 eV too narrow, and can close.", "With spin–orbit coupling a gap in r²SCAN is usually too narrow, so it needn't be nearer the real one than the gap without."], "structure": {"cell": {"a": 5.931, "c": 5.243}, "sites": [["Ag", "1a", 0, 0, 0], ["Ba", "1d", "1/3", "2/3", 0.5], ["Ir", "1e", "2/3", "1/3", 0], ["F", "6l", 0.3855, 0.0511, 0.785]], "relaxed_in": "r²SCAN", "starting_structure": "a calculated one from the Alexandria database"}, "values": {"largest_longitudinal_e_C_per_m2": null, "largest_longitudinal_d_pC_per_N": null, "largest_shear_d_pC_per_N": null, "size_of_hydrostatic_d_pC_per_N": null, "largest_longitudinal_g_mV_m_per_N": null, "largest_thickness_coupling_k2_percent": null, "largest_shear_thickness_coupling_k2_percent": null, "largest_clamped_film_e31f_C_per_m2": null, "largest_harvesting_figure_GPa": null, "e_C_per_m2": null, "d_pC_per_N": null}, "ground_state": {"method": "r²SCAN", "program": "dft", "energy_above_hull_meV_per_atom": 99, "magnetic_order": "none"}, "notes_on_the_results": {"notes": ["No reliable coefficients were found. A vibration at Γ is imaginary, at 41i cm⁻¹, so in r²SCAN the crystal would distort, unless zero-point motion or heat holds it. The response to a strain is given only at a minimum. That vibration's kinetic energy is 44% F, 28% Ag, 17% Ir and 11% Ba. Moving the atoms along the vibration at 41i cm⁻¹ would lower the space group to P3."]}, "run_times": {"this_property": ["r²SCAN DFPT Γ-point phonons, permittivity and Born charges with their ground state (9 atoms, 5×5×5 k-mesh, further k-points of its own for the field's response): 25 s on 16 vCPUs (Intel Xeon)."]}}